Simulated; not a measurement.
{"formula": "BaGa4Se7", "space_group": "Pc", "property": "relaxed structure and ground state", "method": {"name": "optB88-vdW", "program": "VASP 6.6.1", "in_general": "The crystal is relaxed with density functional theory in VASP, a plane-wave PAW code, using optB88-vdW, a nonlocal van der Waals functional, with spin. DFT starts from a learned potential's guess (PET-MAD or PET-OMat) where that lies near the starting structure, and from the starting structure too where the guess goes far. A few collinear magnetic orders are tried wherever a moment survives, and the relaxation keeps the starting symmetry unless such an order lowers it. All this is at 0 K, for perfectly ordered crystals, without zero-point energy, spin–orbit coupling or a Hubbard U. VASP gives the energies, forces and stresses, and our own optimiser moves the atoms and the cell, with the stress corrected for the finite cutoff."}, "structure": {"cell": {"a": 7.731, "b": 6.6, "c": 14.852, "beta": 121.16}, "sites": [["Ba", "2a", 0, 0.1541, 0], ["Ga", "2a", 0.075, 0.3415, 0.3223], ["Ga", "2a", 0.329, 0.1367, 0.8227], ["Ga", "2a", 0.5585, 0.3317, 0.3065], ["Ga", "2a", 0.571, 0.4909, 0.0488], ["Se", "2a", 0.2413, 0.3953, 0.5087], ["Se", "2a", 0.2347, 0.4838, 0.7371], ["Se", "2a", 0.4602, 0.0087, 0.219], ["Se", "2a", 0.5719, 0.1339, 0.0102], ["Se", "2a", 0.7515, 0.4661, 0.746], ["Se", "2a", 0.788, 0.3457, 0.4947], ["Se", "2a", 0.9955, 0.0079, 0.7719]], "relaxed_in": "optB88-vdW", "starting_structure": "a measured one from the Crystallography Open Database", "before_relaxation": {"space_group": "Pc", "cell": {"a": 7.625, "b": 6.511, "c": 14.702, "beta": 121.24}, "sites": [["Ba", "2a", 0, 0.1465, 0], ["Ga", "2a", 0.0712, 0.3417, 0.3184], ["Ga", "2a", 0.3265, 0.1368, 0.8212], ["Ga", "2a", 0.5567, 0.3341, 0.3055], ["Ga", "2a", 0.5639, 0.4928, 0.0464], ["Se", "2a", 0.2354, 0.3901, 0.5042], ["Se", "2a", 0.2345, 0.4822, 0.7367], ["Se", "2a", 0.4666, 0.008, 0.2231], ["Se", "2a", 0.558, 0.1367, 0.0075], ["Se", "2a", 0.747, 0.4693, 0.7423], ["Se", "2a", 0.7815, 0.3494, 0.4932], ["Se", "2a", 0.9936, 0.0052, 0.7657]]}}, "values": {"volume_Å3_per_atom": 27.02, "density_g_per_cm3": 4.96, "formation_energy_eV_per_atom": -0.888, "band_gap_eV": 1.42, "least_direct_gap_eV": 1.42, "magnetic_order": "none"}, "measured": ["Measured at 93 K: a = 7.625 Å, b = 6.511 Å, c = 14.702 Å and β = 121.24° (Yao et al., Inorganic Chemistry, 2010; COD 4316718). The relaxed volume is 3.9% larger. In the measured cell, the relaxed fractional coordinates put every atom within 0.09 Å of its measured place."], "notes_on_the_results": {"notes": ["Relaxed BaGa₄Se₇: space group Pc, 24 atoms in the primitive cell, 27.02 Å³ per atom, 4.96 g/cm³", "Neighbours: Ba has 12 Se at 3.39 to 4.35 Å [BaSe₁₂ anticuboctahedron; 1 more Se at 5.18 Å]. Ga1, Ga2, Ga3 and Ga4 have 4 Se at 2.40 to 2.54 Å [GaSe₄ tetrahedron, angles 97 to 127°]. Se1, Se3 and Se7 have 2 Ga at 2.40 to 2.44 Å (97 to 101° apart) and 2 Ba (1 at 3.48 to 3.50 and 1 at 4.05 to 4.24 Å). Se2 and Se5 have 3 Ga at 2.46 to 2.54 Å and 1 Ba at 3.83 to 3.85 Å. Se4 has 2 Ga at 2.42 and 2.43 Å (100° apart) and 1 Ba at 3.39 Å. Se6 has 2 Ga at 2.42 and 2.45 Å (100° apart) and 2 Ba at 3.67 Å. The shortest Ga–Ga distance is 3.63 Å.", "Formation energy: −0.888 eV per atom, from bcc Ba (space group Im-3m), α-Ga (space group Cmce) and trigonal Se (space group P3_121).", "Magnetism: no moments survive from a start with parallel spins.", "Band gap (optB88-vdW): 1.42 eV, direct, at Γ."]}, "run_times": {"this_calculation": ["The learned potential PET-MAD, first guess at the structure, which DFT may not use (24 atoms): 13 s on 4 vCPUs (AMD EPYC).", "VASP, optB88-vdW single point, 2 runs (24 atoms): 84 s (8 k-points, spin-polarised, light settings) and 3.0 min (36 k-points) on 32 vCPUs (AMD EPYC).", "The learned potential PET-OMat, finite-difference Hessian to precondition DFT's relaxation (24 atoms): 13 s on 4 vCPUs (AMD EPYC).", "VASP, optB88-vdW relaxation (24 atoms, 8 k-points, 4 steps): 4.7 min on 32 vCPUs (AMD EPYC).", "VASP, optB88-vdW single point with band energies (24 atoms, 18 k-points, bands at 71 k-points): 7.3 min on 32 vCPUs (AMD EPYC).", "Together these used 8.7 vCPU-hours."]}}